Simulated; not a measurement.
{"formula": "AuGeTeO6", "space_group": "C2/c", "property": "Bader charges", "method": {"name": "r²SCAN, with Bader's analysis of the density", "program": "our DFT code", "known_error": "In our tests on over 100 crystals, our DFT code's and VASP's mean charges of an element differed by 0.01 e in the median, and by about 0.3 e at most, in perchlorates, where our DFT code's match a calculation with all the electrons."}, "notes": ["A Bader charge is not an oxidation state: in a salt it's usually smaller, and in an alloy it also counts how the atoms share the space.", "Our own script averages the atoms' charges, and gives any maximum of the density on a bond between two like atoms of a non-metal or metalloid to those atoms.", "The values leave out spin–orbit coupling.", "The remaining notes are on the crystal's structure and ground state.", "r²SCAN can choose the wrong magnetic order, or give one to a crystal that really has none."], "caution": "The crystal's structure or ground state is in some doubt; see the notes after the results.", "structure": {"cell": {"a": 5.017, "b": 8.961, "c": 9.847, "beta": 92.8}, "sites": [["Au", "4a", 0, 0, 0], ["Ge", "4e", 0, 0.2886, 0.25], ["Te", "4e", 0, 0.6208, 0.25], ["O", "8f", 0.1426, 0.4538, 0.3558], ["O", "8f", 0.1904, 0.1426, 0.3625], ["O", "8f", 0.2044, 0.2357, 0.8528]], "relaxed_in": "r²SCAN", "starting_structure": "a calculated one from the Alexandria database"}, "values": {"mean_charges_e": {"Au": 1.09, "Ge": 2.53, "Te": 3.39, "O": -1.17}, "mean_basin_volumes_Å3": {"Au": 18.6, "Ge": 6.2, "Te": 8.7, "O": 12.8}}, "ground_state": {"method": "r²SCAN", "program": "our DFT code", "energy_above_hull_meV_per_atom": 72, "magnetic_order": "antiferromagnetic"}, "notes_on_the_results": {"notes": ["The remaining notes are on the crystal's structure and ground state.", "The crystal's relaxation began in space group P-31c with 18 atoms in the primitive cell, and didn't keep that symmetry.", "Against the structure on which the magnetic orders were first compared, the lowest one's relaxation strains the crystal by up to 3.0% and shifts atoms by up to 0.46 Å.", "Without a U, the gap in r²SCAN of a compound with moments on an open d shell can be several times too narrow."]}, "run_times": {"this_property": ["Our DFT code, r²SCAN single point with Bader charges (36 atoms, 384 k-points, spin-polarised): 6.8 min on 16 vCPUs (AMD EPYC)."]}}